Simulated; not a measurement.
{"formula": "LaPdSb2", "space_group": "P4/nmm", "property": "plasma frequency and Fermi velocity", "method": {"name": "r²SCAN+rVV10", "program": "The DFT code and BoltzTraP2 26.3.1", "known_error": "In our tests on 28 metals, its plasma frequencies missed the measured ones by 13% in the median and were mostly too high, most of all in the magnets Fe and FeSn, at 1.7 and 2.6 times the measured."}, "notes": ["BoltzTraP2 interpolated the bands from 660 irreducible k-points. The sums over the Fermi surface are at 300 K, without spin–orbit coupling. The plasma frequency is Drude's, unscreened. All electrons are taken to have one mean free path λ, which isn't calculated. Correlations that make electrons heavier are left out."], "values": {"plasma_frequency_eV": 3.59, "rms_fermi_velocity_1e5_m_per_s": 4.15, "resistivity_times_mean_free_path_1e-16_ohm_m2": 18.4, "lowest_plasma_frequency_eV": 1.91, "highest_plasma_frequency_eV": 4.18, "resistivity_times_mean_free_path_along_best_axis_1e-16_ohm_m2": 13.9, "resistivity_times_mean_free_path_along_worst_axis_1e-16_ohm_m2": 54.6}, "structure": {"origin_choice": 2, "cell": {"a": 4.502, "c": 10.105}, "sites": [["La", "2c", 0.25, 0.25, 0.2492], ["Pd", "2a", 0.75, 0.25, 0], ["Sb", "2b", 0.75, 0.25, 0.5], ["Sb", "2c", 0.25, 0.25, 0.8557]], "relaxed_in": "r²SCAN+rVV10", "starting_structure": "a calculated one from the Materials Project"}, "ground_state": {"method": "r²SCAN+rVV10", "program": "dft", "energy_above_hull_meV_per_atom": 10, "magnetic_order": "none"}, "notes_on_the_results": {"notes": ["The plasma frequency is 4.18 eV in the ab plane and 1.91 along c, with a root mean square of 3.59.", "The resistivity times λ is 13.9 × 10⁻¹⁶ Ω m² in the ab plane and 54.6 along c, with a harmonic mean of 18.4."]}, "run_times": {"this_property": ["r²SCAN+rVV10 single point with band energies (8 atoms, 216 k-points, bands at 50 k-points): 16 s on 4 vCPUs (Intel Xeon).", "r²SCAN+rVV10 single point with band energies, 6 runs (8 atoms, 216 k-points): from 7 s (bands at 115 k-points) to 26 s (bands at 660 k-points) on 16 vCPUs (AMD EPYC), summing to 89 s.", "BoltzTraP2, band interpolation and Boltzmann transport, 4 runs (8 atoms): from 5 s (5 bands, 50 irreducible k-points) to 7 s (6 bands, 660 irreducible k-points) on 4 vCPUs (AMD EPYC), summing to 22 s.", "Together these used 26 vCPU-minutes."]}}